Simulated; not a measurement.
{"formula": "CrPd3Au2", "space_group": "Cmmm", "property": "magnetocrystalline anisotropy and orbital moments", "method": {"name": "r²SCAN with spin–orbit coupling, in the projected form, by second variation, summed by tetrahedra", "program": "dft", "known_error": "On 20 ferromagnetic metals in our tests, given their measured structures and orders, it had the measured easy direction for 16 and the anisotropy constant within a factor of two for 10, but another order can reverse its sign. r²SCAN has no unique form for spins that can tilt. On 60 random magnets with small cells, in the DFT code but with smearing, older PAW data and coarser k-meshes, the spin–orbit part in its multicollinear form, which we trust less, differed from the projected form's by a median of 21%, and had the other sign for 6. In the projected form, second variation came within 10% of self-consistent runs for 56 of the 58 of those that had both."}, "notes": ["With so heavy an element, second variation can be a third off a self-consistent result.", "The anisotropy is for 0 K, and includes the dipolar energy. We haven't tested the orbital moments against measurements.", "The remaining notes are on the crystal's structure and ground state.", "r²SCAN puts the magnetic metals Cr, Fe and Co too low in energy beside many of their compounds, so one that has been made can seem unstable, most of all where that element is among its competing phases.", "r²SCAN can give a metal moments that are too large, or that the real one lacks, and can choose the wrong order."], "structure": {"cell": {"a": 3.997, "b": 12.071, "c": 3.905}, "sites": [["Cr", "2a", 0, 0, 0], ["Pd", "2c", 0.5, 0, 0.5], ["Pd", "4j", 0, 0.1638, 0.5], ["Au", "4i", 0, 0.337, 0]], "relaxed_in": "r²SCAN", "starting_structure": "a guess, made by putting other elements into another crystal's structure, and relaxing or resizing it with learned potentials"}, "values": {"anisotropy_constant_MJ_per_m3": 0.97, "anisotropy_energy_meV_per_magnetic_atom": 0.57, "easy_axis": "[1 −0.17 0]", "hard_axis": "c", "direction_is_clear_of_the_k_point_error": true, "orbital_moments_μB": {"spins along [1 −0.17 0]": {"Cr": 0.022}, "spins along [1 0.65 0]": {"Cr": 0.011}}}, "ground_state": {"method": "r²SCAN", "program": "dft", "energy_above_hull_meV_per_atom": 1, "magnetic_order": "antiferromagnetic"}, "notes_on_the_results": {"notes": ["In the calculated order, spins are opposed in all of the Cr–Cr pairs at 3.90 Å and in all at 4.00 Å. The real crystal's pattern can be another.", "Spin–orbit coupling is added to the collinear state by second variation. In r²SCAN the spin moments within atomic spheres are Cr ±3.53 μB.", "The easiest direction is [1 −0.17 0]. Spins along [1 0.65 0] cost 0.57 meV per magnetic atom more, and along c, the hardest, 0.71. The barrier between the first two is K = 0.97 MJ/m³, to within about 0.05 from the k-points and how they are summed. The order has less symmetry than the crystal, and this is for the domain whose spins are reversed by the shortest step along [1 −1 0] and kept by that along [110].", "In meV per magnetic atom, the energy along [1 0.65 0] less that along [1 −0.17 0] is made of +0.65 from spin–orbit coupling in second variation with smearing, −0.06 from removing the smearing and −0.01 from the dipolar fields between the atoms (without a sample's shape). Half the change in each element's spin–orbit energy is Cr −0.10, Pd +0.37, Au +0.30. That splits what two elements cause together equally between them, and would add up to the first part if second order were exact.", "Orbital moments are means over a site's atoms, projected on orthogonalised (Löwdin) atomic orbitals, in second variation, and positive where parallel to the atom's spin.", "The dipolar part is summed over the spin density of the run without spin–orbit coupling. It leaves out each atom's field on itself, taking an atom to be all the points that lie nearest to it.", "In its projected form, r²SCAN sees the spin density only along the direction that is being tested, so a tilt of the spins away from that direction has no exchange field.", "The finest k-mesh has 6,615 points. The directions' energies are summed on it by tetrahedra, which have no smearing but converge more slowly with the k-mesh. The density, the spin and orbital moments and the elements' shares have a Gaussian smearing of 0.1 eV. The PAW data and the cutoff, of 528 eV, are the defaults of the DFT code."]}, "run_times": {"this_property": ["r²SCAN single point (12 atoms, 245 k-points, spin-polarised): 38 s on 8 vCPUs (Intel Xeon).", "NumPy and SciPy, dipolar sum over the spin density: 5 s on 8 vCPUs (Intel Xeon).", "r²SCAN single point with force-theorem magnetic anisotropy, continued from the converged state, 2 runs (12 atoms, 245 k-points, spin-polarised): 6.3 min (1,960-point k-mesh for the non-self-consistent bands) and 20 min (6,615-point k-mesh for the non-self-consistent bands) on 8 vCPUs (Intel Xeon).", "Together these used 3.7 vCPU-hours."]}}